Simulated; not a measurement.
{"formula": "Ru2MnSi", "space_group": "Fm-3m", "property": "Bader charges", "method": {"name": "r²SCAN, with Bader's analysis of the density", "program": "our DFT code", "known_error": "In our tests on over 100 crystals, our DFT code's and VASP's mean charges of an element differed by 0.01 e in the median, and by about 0.3 e at most, in perchlorates, where our DFT code's match a calculation with all the electrons."}, "notes": ["A Bader charge is not an oxidation state: in a salt it's usually smaller, and in an alloy it also counts how the atoms share the space.", "Our own script averages the atoms' charges, and gives any maximum of the density on a bond between two like atoms of a non-metal or metalloid to those atoms.", "Electrons between the atoms, as in an electride, count as an atom's unless the density has a maximum there.", "The remaining notes are on the crystal's structure and ground state.", "r²SCAN can give a metal moments that are too large, or that the real one lacks, and can choose the wrong order."], "caution": "The crystal's structure or ground state is in some doubt; see the notes after the results.", "values": {"mean_charges_e": {"Ru": -0.65, "Mn": 0.82, "Si": 0.48}, "mean_basin_volumes_Å3": {"Ru": 15.5, "Mn": 9.1, "Si": 10.8}}, "structure": {"cell": {"a": 5.883}, "sites": [["Ru", "8c", 0.25, 0.25, 0.25], ["Mn", "4a", 0, 0, 0], ["Si", "4b", 0.5, 0.5, 0.5]], "relaxed_in": "r²SCAN", "starting_structure": "a calculated one from the Materials Cloud three-dimensional crystals database, as copied in the data set Massive Atomic Diversity"}, "ground_state": {"method": "r²SCAN", "program": "our DFT code", "energy_above_hull_meV_per_atom": 0, "magnetic_order": "antiferromagnetic"}, "notes_on_the_results": {"notes": ["The remaining notes are on the crystal's structure and ground state.", "In its magnetic order, a distortion shifts atoms by up to 0.01 Å, which is averaged out in the structure that is given."]}, "run_times": {"this_property": ["Our DFT code, r²SCAN single point with Bader charges (8 atoms, 864 k-points, spin-polarised): 49 s on 4 vCPUs (Intel Xeon)."]}}